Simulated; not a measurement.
{"material": "amorphous Sr₀.₆Sc₀.₄O₁.₂ on 4H-SiC", "family": "amorphous insulators on GaN and silicon carbide", "design": {"channel": "4H-SiC", "host": "Sr", "guest": "Sc", "share": 0.4, "nitrogen": 0}, "what": "one periodic stack of amorphous Sr₀.₆Sc₀.₄O₁.₂ and 4H-SiC(0001), with two interfaces", "formula": "Sc18Sr27C120H24O66Si120", "method": "Quenched from the melt with the learned potential PET-MAD, and partly relaxed in r²SCAN with the channel's inner planes held. The barriers use this stack's line-up, HSE06 edges for the channel, and dielectric-dependent PBE0 edges for the vibrating glass. The channel is two mirrored halves, whose backs are capped with hydrogen and face each other across a gap.", "check_against_measurements": {"summary": "Barriers for holes were compared with 18 photoemission values from three groups, mostly of simple oxides on GaN. A change of insulator within one group's values was 0.63 eV off, against 1.03 eV for predicting no change, but among the metal oxides alone it was hardly better than predicting no change. Barriers for electrons failed the same check (1.6 eV off, no better than no change), and oxynitrides, the interface's own dipole and the other properties are unchecked.", "properties": {"barrier for holes": {"bar": "missed, with an error in a change of 0.63 eV, where 0.5 was allowed and predicting no change gives 1.03", "least_change_taken_as_resolved": "0.65 eV"}}, "failed": {"barrier for electrons": "an error in a change of 1.63 eV, against a bar of 0.50 and 1.60 for predicting no change"}}, "known_limit": "Against 12 measured cases on GaN and SiC, ten of this method's conduction edges were within about 0.8 eV, as often high as low. MgO's was about 3 eV too low, and that of an oxide of Al and Ti 1.5 eV too high. So a change in the barrier for electrons between insulators was no better than predicting none.", "caveats": ["By our own rule, a cell is partly crystallised if its cations' strongest Bragg peak is over half a perfect crystal's. Glassy ones have 0.15 to 0.4 of it, and some lie between.", "The hybrid's gaps of these glasses can miss those of real films by about 2 eV either way. Silica's is 9.9 eV against a measured 8.9 (Afanas'ev and Stesmans, 2000), and MgO's barriers on GaN are 2.3 eV for holes and 0.1 for electrons, against a measured 1.2 and 2.8 (Supardan and colleagues, 2019)."], "quench_ps": 13.8, "partly_crystallised": false, "strongest_bragg_peak_of_the_cations": 0.21, "barriers_ev": {"electrons": -0.445, "holes": 2.244}, "r2scan_gap_at_one_k_point_ev": 1.432, "largest_force_left_ev_angstrom": 0.06, "structure_from_learned_potential": {"lattice_angstrom": [[9.228, 5.328, 0.0], [-9.228, 5.328, 0.0], [0.0, 0.0, 50.432]], "sites_fractional": [["Si", 0.0043, 0.5026, 0.5456], ["Si", 0.1687, 0.8372, 0.5437], ["Si", 0.0001, 0.9998, 0.5441], ["Si", 0.1692, 0.3359, 0.5449], ["Si", 0.3328, 0.6677, 0.5454], ["Si", 0.3357, 0.1701, 0.5431], ["Si", 0.5007, 0.5047, 0.5438], ["Si", 0.6687, 0.8417, 0.5464], ["Si", 0.4998, 0.0062, 0.5449], ["Si", 0.6684, 0.3375, 0.5342], ["Si", 0.8299, 0.6677, 0.5448], ["Si", 0.8348, 0.1748, 0.5444], ["C", 0.1673, 0.669, 0.5316], ["C", 0.3346, 0.0039, 0.5308], ["C", 0.1678, 0.1684, 0.5314], ["C", 0.3339, 0.5022, 0.5313], ["C", 0.5002, 0.8377, 0.5327], ["C", 0.5001, 0.3373, 0.5302], ["C", 0.6666, 0.6719, 0.5317], ["C", 0.8351, 0.0056, 0.5321], ["C", 0.6666, 0.1686, 0.53], ["C", 0.8376, 0.5043, 0.5312], ["C", 0.9986, 0.8327, 0.5313], ["C", 0.0031, 0.3374, 0.5316], ["Si", 0.1671, 0.6668, 0.4942], ["Si", 0.3331, 1.0, 0.4936], ["Si", 0.1662, 0.1666, 0.4939], ["Si", 0.3332, 0.5009, 0.494], ["Si", 0.4997, 0.8336, 0.4947], ["Si", 0.4988, 0.3338, 0.4924], ["Si", 0.6666, 0.6687, 0.4942], ["Si", 0.8336, 0.0007, 0.4943], ["Si", 0.6665, 0.1655, 0.4926], ["Si", 0.8356, 0.5019, 0.493], ["Si", 0.9994, 0.8333, 0.4939], ["Si", 0.0013, 0.3342, 0.4941], ["C", 0.1667, 0.5, 0.4811], ["C", 0.3333, 0.8333, 0.4811], ["C", 0.1667, 1.0, 0.4811], ["C", 0.3333, 0.3333, 0.4811], ["C", 0.5, 0.6667, 0.4811], ["C", 0.5, 0.1667, 0.4811], ["C", 0.6667, 0.5, 0.4811], ["C", 0.8333, 0.8333, 0.4811], ["C", 0.6667, 1.0, 0.4811], ["C", 0.8333, 0.3333, 0.4811], ["C", 0.0, 0.6667, 0.4811], ["C", 0.0, 0.1667, 0.4811], ["Si", 0.1667, 0.5, 0.4435], ["Si", 0.3333, 0.8333, 0.4435], ["Si", 0.1667, 1.0, 0.4435], ["Si", 0.3333, 0.3333, 0.4435], ["Si", 0.5, 0.6667, 0.4435], ["Si", 0.5, 0.1667, 0.4435], ["Si", 0.6667, 0.5, 0.4435], ["Si", 0.8333, 0.8333, 0.4435], ["Si", 0.6667, 1.0, 0.4435], ["Si", 0.8333, 0.3333, 0.4435], ["Si", 0.0, 0.6667, 0.4435], ["Si", 0.0, 0.1667, 0.4435], ["C", 0.1667, 0.6667, 0.431], ["C", 0.3333, 0.0, 0.431], ["C", 0.1667, 0.1667, 0.431], ["C", 0.3333, 0.5, 0.431], ["C", 0.5, 0.8333, 0.431], ["C", 0.5, 0.3333, 0.431], ["C", 0.6667, 0.6667, 0.431], ["C", 0.8333, 0.0, 0.431], ["C", 0.6667, 0.1667, 0.431], ["C", 0.8333, 0.5, 0.431], ["C", 0.0, 0.8333, 0.431], ["C", 0.0, 0.3333, 0.431], ["Si", 0.1667, 0.6667, 0.3936], ["Si", 0.3333, 0.0, 0.3936], ["Si", 0.1667, 0.1667, 0.3936], ["Si", 0.3333, 0.5, 0.3936], ["Si", 0.5, 0.8333, 0.3936], ["Si", 0.5, 0.3333, 0.3936], ["Si", 0.6667, 0.6667, 0.3936], ["Si", 0.8333, 0.0, 0.3936], ["Si", 0.6667, 0.1667, 0.3936], ["Si", 0.8333, 0.5, 0.3936], ["Si", 0.0, 0.8333, 0.3936], ["Si", 0.0, 0.3333, 0.3936], ["C", 1.0, 0.5, 0.3812], ["C", 0.1667, 0.8333, 0.3812], ["C", 0.0, 0.0, 0.3812], ["C", 0.1667, 0.3333, 0.3812], ["C", 0.3333, 0.6667, 0.3812], ["C", 0.3333, 0.1667, 0.3812], ["C", 0.5, 0.5, 0.3812], ["C", 0.6667, 0.8333, 0.3812], ["C", 0.5, 1.0, 0.3812], ["C", 0.6667, 0.3333, 0.3812], ["C", 0.8333, 0.6667, 0.3812], ["C", 0.8333, 0.1667, 0.3812], ["Si", 1.0, 0.5, 0.3437], ["Si", 0.1667, 0.8333, 0.3437], ["Si", 0.0, 0.0, 0.3437], ["Si", 0.1667, 0.3333, 0.3437], ["Si", 0.3333, 0.6667, 0.3437], ["Si", 0.3333, 0.1667, 0.3437], ["Si", 0.5, 0.5, 0.3437], ["Si", 0.6667, 0.8333, 0.3437], ["Si", 0.5, 1.0, 0.3437], ["Si", 0.6667, 0.3333, 0.3437], ["Si", 0.8333, 0.6667, 0.3437], ["Si", 0.8333, 0.1667, 0.3437], ["C", 0.1667, 0.6667, 0.3312], ["C", 0.3333, 0.0, 0.3312], ["C", 0.1667, 0.1667, 0.3312], ["C", 0.3333, 0.5, 0.3312], ["C", 0.5, 0.8333, 0.3312], ["C", 0.5, 0.3333, 0.3312], ["C", 0.6667, 0.6667, 0.3312], ["C", 0.8333, 0.0, 0.3312], ["C", 0.6667, 0.1667, 0.3312], ["C", 0.8333, 0.5, 0.3312], ["C", 0.0, 0.8333, 0.3312], ["C", 0.0, 0.3333, 0.3312], ["H", 0.1667, 0.6667, 0.31], ["H", 0.3333, 0.0, 0.31], ["H", 0.1667, 0.1667, 0.31], ["H", 0.3333, 0.5, 0.31], ["H", 0.5, 0.8333, 0.31], ["H", 0.5, 0.3333, 0.31], ["H", 0.6667, 0.6667, 0.31], ["H", 0.8333, 0.0, 0.31], ["H", 0.6667, 0.1667, 0.31], ["H", 0.8333, 0.5, 0.31], ["H", 0.0, 0.8333, 0.31], ["H", 0.0, 0.3333, 0.31], ["Si", 0.9968, 0.4991, 0.9981], ["Si", 0.1659, 0.8376, 0.0029], ["Si", 0.0012, 0.005, 0.0001], ["Si", 0.17, 0.3379, 0.0004], ["Si", 0.3327, 0.6702, 0.9988], ["Si", 0.3335, 0.1682, 0.9987], ["Si", 0.5007, 0.5026, 0.0004], ["Si", 0.6676, 0.8339, 0.9991], ["Si", 0.4959, 0.0009, 1.0], ["Si", 0.6622, 0.3331, 0.9993], ["Si", 0.8352, 0.6696, 0.0014], ["Si", 0.8318, 0.1684, 0.9983], ["C", 0.1652, 0.6667, 0.0117], ["C", 0.3334, 0.0035, 0.0134], ["C", 0.1682, 0.1697, 0.0122], ["C", 0.335, 0.5056, 0.0123], ["C", 0.4998, 0.8344, 0.0115], ["C", 0.4981, 0.3348, 0.0122], ["C", 0.6673, 0.6684, 0.0127], ["C", 0.8325, 0.002, 0.0117], ["C", 0.6651, 0.1674, 0.0117], ["C", 0.8316, 0.4998, 0.012], ["C", 0.999, 0.8373, 0.0136], ["C", 0.9996, 0.3343, 0.0116], ["Si", 0.1665, 0.6659, 0.0497], ["Si", 0.3339, 0.0013, 0.0503], ["Si", 0.1671, 0.1671, 0.0497], ["Si", 0.3337, 0.5014, 0.0498], ["Si", 0.4999, 0.8333, 0.0495], ["Si", 0.4996, 0.3334, 0.0497], ["Si", 0.6667, 0.667, 0.05], ["Si", 0.8331, 0.0006, 0.0495], ["Si", 0.6666, 0.1668, 0.0495], ["Si", 0.8329, 0.4994, 0.0496], ["Si", 0.9995, 0.8343, 0.0505], ["Si", 0.9995, 0.3333, 0.0494], ["C", 0.1667, 0.5, 0.0623], ["C", 0.3333, 0.8333, 0.0623], ["C", 0.1667, 1.0, 0.0623], ["C", 0.3333, 0.3333, 0.0623], ["C", 0.5, 0.6667, 0.0623], ["C", 0.5, 0.1667, 0.0623], ["C", 0.6667, 0.5, 0.0623], ["C", 0.8333, 0.8333, 0.0623], ["C", 0.6667, 1.0, 0.0623], ["C", 0.8333, 0.3333, 0.0623], ["C", 0.0, 0.6667, 0.0623], ["C", 0.0, 0.1667, 0.0623], ["Si", 0.1667, 0.5, 0.0999], ["Si", 0.3333, 0.8333, 0.0999], ["Si", 0.1667, 1.0, 0.0999], ["Si", 0.3333, 0.3333, 0.0999], ["Si", 0.5, 0.6667, 0.0999], ["Si", 0.5, 0.1667, 0.0999], ["Si", 0.6667, 0.5, 0.0999], ["Si", 0.8333, 0.8333, 0.0999], ["Si", 0.6667, 1.0, 0.0999], ["Si", 0.8333, 0.3333, 0.0999], ["Si", 0.0, 0.6667, 0.0999], ["Si", 0.0, 0.1667, 0.0999], ["C", 0.1667, 0.6667, 0.1124], ["C", 0.3333, 0.0, 0.1124], ["C", 0.1667, 0.1667, 0.1124], ["C", 0.3333, 0.5, 0.1124], ["C", 0.5, 0.8333, 0.1124], ["C", 0.5, 0.3333, 0.1124], ["C", 0.6667, 0.6667, 0.1124], ["C", 0.8333, 0.0, 0.1124], ["C", 0.6667, 0.1667, 0.1124], ["C", 0.8333, 0.5, 0.1124], ["C", 0.0, 0.8333, 0.1124], ["C", 0.0, 0.3333, 0.1124], ["Si", 0.1667, 0.6667, 0.1498], ["Si", 0.3333, 0.0, 0.1498], ["Si", 0.1667, 0.1667, 0.1498], ["Si", 0.3333, 0.5, 0.1498], ["Si", 0.5, 0.8333, 0.1498], ["Si", 0.5, 0.3333, 0.1498], ["Si", 0.6667, 0.6667, 0.1498], ["Si", 0.8333, 0.0, 0.1498], ["Si", 0.6667, 0.1667, 0.1498], ["Si", 0.8333, 0.5, 0.1498], ["Si", 0.0, 0.8333, 0.1498], ["Si", 0.0, 0.3333, 0.1498], ["C", 1.0, 0.5, 0.1622], ["C", 0.1667, 0.8333, 0.1622], ["C", 0.0, 0.0, 0.1622], ["C", 0.1667, 0.3333, 0.1622], ["C", 0.3333, 0.6667, 0.1622], ["C", 0.3333, 0.1667, 0.1622], ["C", 0.5, 0.5, 0.1622], ["C", 0.6667, 0.8333, 0.1622], ["C", 0.5, 1.0, 0.1622], ["C", 0.6667, 0.3333, 0.1622], ["C", 0.8333, 0.6667, 0.1622], ["C", 0.8333, 0.1667, 0.1622], ["Si", 1.0, 0.5, 0.1997], ["Si", 0.1667, 0.8333, 0.1997], ["Si", 0.0, 0.0, 0.1997], ["Si", 0.1667, 0.3333, 0.1997], ["Si", 0.3333, 0.6667, 0.1997], ["Si", 0.3333, 0.1667, 0.1997], ["Si", 0.5, 0.5, 0.1997], ["Si", 0.6667, 0.8333, 0.1997], ["Si", 0.5, 1.0, 0.1997], ["Si", 0.6667, 0.3333, 0.1997], ["Si", 0.8333, 0.6667, 0.1997], ["Si", 0.8333, 0.1667, 0.1997], ["C", 0.1667, 0.6667, 0.2122], ["C", 0.3333, 0.0, 0.2122], ["C", 0.1667, 0.1667, 0.2122], ["C", 0.3333, 0.5, 0.2122], ["C", 0.5, 0.8333, 0.2122], ["C", 0.5, 0.3333, 0.2122], ["C", 0.6667, 0.6667, 0.2122], ["C", 0.8333, 0.0, 0.2122], ["C", 0.6667, 0.1667, 0.2122], ["C", 0.8333, 0.5, 0.2122], ["C", 0.0, 0.8333, 0.2122], ["C", 0.0, 0.3333, 0.2122], ["H", 0.1667, 0.6667, 0.2334], ["H", 0.3333, 0.0, 0.2334], ["H", 0.1667, 0.1667, 0.2334], ["H", 0.3333, 0.5, 0.2334], ["H", 0.5, 0.8333, 0.2334], ["H", 0.5, 0.3333, 0.2334], ["H", 0.6667, 0.6667, 0.2334], ["H", 0.8333, 0.0, 0.2334], ["H", 0.6667, 0.1667, 0.2334], ["H", 0.8333, 0.5, 0.2334], ["H", 0.0, 0.8333, 0.2334], ["H", 0.0, 0.3333, 0.2334], ["Sr", 0.0304, 0.9285, 0.6616], ["Sc", 0.6763, 0.6637, 0.9441], ["O", 0.4023, 0.9805, 0.9191], ["O", 0.8432, 0.6917, 0.643], ["Sr", 0.2712, 0.0134, 0.8824], ["Sr", 0.0331, 0.2288, 0.8241], ["O", 0.2061, 0.934, 0.6291], ["O", 0.1612, 0.8469, 0.9706], ["Sr", 0.6581, 0.2733, 0.5948], ["Sr", 0.7106, 0.0812, 0.6789], ["O", 0.9342, 0.4801, 0.9035], ["O", 0.1656, 0.6311, 0.6308], ["Sr", 0.7532, 0.5983, 0.7682], ["O", 0.0175, 0.331, 0.629], ["Sc", 0.2397, 0.3233, 0.8823], ["O", 0.698, 0.0361, 0.7271], ["O", 0.3203, 0.641, 0.7499], ["Sc", 0.3369, 0.4711, 0.7727], ["Sc", 0.8183, 0.4018, 0.9393], ["O", 0.9963, 0.7643, 0.8654], ["O", 0.5182, 0.3399, 0.6244], ["O", 0.418, 0.6384, 0.8012], ["O", 0.1066, 0.7812, 0.9198], ["Sc", 0.357, 0.3493, 0.6043], ["O", 0.5037, 0.4993, 0.7528], ["O", 0.9955, 0.5664, 0.7721], ["Sr", 0.5054, 0.3287, 0.8234], ["O", 0.7291, 0.0042, 0.8474], ["O", 0.6718, 0.3457, 0.7872], ["O", 0.6685, 0.8252, 0.9665], ["O", 0.1749, 0.174, 0.6221], ["Sr", 0.0023, 0.6896, 0.6078], ["O", 0.7198, 0.5194, 0.9239], ["Sc", 0.4827, 0.1848, 0.9384], ["O", 0.4938, 0.9293, 0.654], ["O", 0.5032, 0.5133, 0.9677], ["Sr", 0.6201, 0.1181, 0.7651], ["O", 0.2028, 0.4167, 0.9134], ["O", 0.6769, 0.852, 0.5784], ["O", 0.499, 0.4879, 0.5756], ["Sr", 0.67, 0.8296, 0.8027], ["O", 0.5178, 0.6, 0.6905], ["Sc", 0.8722, 0.3955, 0.7946], ["O", 0.0995, 0.119, 0.8749], ["Sr", 0.417, 0.1281, 0.6556], ["O", 0.4763, 0.9919, 0.9675], ["Sr", 0.749, 0.2817, 0.8729], ["Sr", 0.9216, 0.0878, 0.7483], ["Sc", 0.0035, 0.8451, 0.9473], ["O", 0.5019, 0.9508, 0.8002], ["O", 0.189, 0.3513, 0.9681], ["O", 0.3484, 0.184, 0.5756], ["Sr", 0.023, 0.1975, 0.9384], ["O", 0.8451, 0.6842, 0.9687], ["O", 0.8556, 0.8162, 0.918], ["Sc", 0.519, 0.9553, 0.8394], ["O", 0.1642, 0.4158, 0.856], ["O", 0.5143, 0.6073, 0.9175], ["Sr", 0.5706, 0.7508, 0.7304], ["O", 0.8175, 0.6477, 0.5765], ["O", 0.2424, 0.184, 0.6784], ["O", 0.368, 0.7441, 0.8502], ["O", 0.0043, 0.5043, 0.5778], ["O", 0.6826, 0.2186, 0.92], ["Sc", 0.2843, 0.8275, 0.9445], ["Sc", 0.1641, 0.49, 0.6042], ["O", 0.9012, 0.4463, 0.8334], ["Sr", 0.9654, 0.4589, 0.6597], ["O", 0.7475, 0.6554, 0.8163], ["O", 0.7045, 0.3057, 0.6701], ["O", 0.3413, 0.1658, 0.9666], ["Sr", 0.0922, 0.486, 0.733], ["O", 0.0072, 0.9935, 0.5765], ["Sc", 0.8609, 0.61, 0.84], ["O", 0.2898, 0.3566, 0.8103], ["Sc", 0.9006, 0.646, 0.8996], ["O", 0.3213, 0.6574, 0.5774], ["Sc", 0.354, 0.5409, 0.8358], ["O", 0.4905, 0.1182, 0.8525], ["O", 0.9845, 0.4917, 0.966], ["Sc", 0.1854, 0.0284, 0.5973], ["O", 0.9308, 0.083, 0.6608], ["Sr", 0.1688, 0.6006, 0.8825], ["O", 0.0084, 0.009, 0.9673], ["O", 0.1643, 0.325, 0.7497], ["Sc", 0.125, 0.2613, 0.6567], ["Sc", 0.5558, 0.4677, 0.8952], ["O", 0.1753, 0.3379, 0.5772], ["O", 0.5086, 0.0345, 0.5765], ["Sr", 0.9108, 0.1004, 0.6068], ["Sr", 0.6393, 0.988, 0.9366], ["O", 0.349, 0.5023, 0.6257], ["Sr", 0.8674, 0.9104, 0.872], ["O", 0.4333, 0.4491, 0.8623], ["O", 0.8195, 0.1921, 0.5756], ["Sr", 0.6523, 0.6681, 0.6062], ["O", 0.8293, 0.1667, 0.9658], ["O", 0.651, 0.3248, 0.9669], ["O", 0.3292, 0.6742, 0.9647], ["O", 0.7799, 0.8382, 0.7617], ["Sr", 0.3347, 0.3755, 0.7117], ["Sr", 0.2712, 0.7392, 0.7878], ["Sr", 0.3784, 0.8517, 0.6094], ["O", 0.727, 0.5123, 0.8706], ["O", 0.4046, 0.2676, 0.9069], ["O", 0.179, 0.8543, 0.5759], ["Sr", 0.6398, 0.4965, 0.6638], ["Sc", 0.3403, 0.5092, 0.9442], ["O", 0.8706, 0.2105, 0.7857], ["Sr", 0.3626, 0.6543, 0.6633], ["O", 0.1445, 0.4245, 0.6854]]}, "structure_after_r2scan": {"lattice_angstrom": [[9.228, 5.328, 0.0], [-9.228, 5.328, 0.0], [0.0, 0.0, 50.432]], "sites_fractional": [["Si", 0.005, 0.4998, 0.5454], ["Si", 0.168, 0.8345, 0.5434], ["Si", 0.0002, 0.9978, 0.544], ["Si", 0.1695, 0.3334, 0.5447], ["Si", 0.3326, 0.6654, 0.5452], ["Si", 0.3348, 0.1669, 0.5427], ["Si", 0.5013, 0.5022, 0.5436], ["Si", 0.6684, 0.8393, 0.5463], ["Si", 0.4981, 0.0024, 0.5447], ["Si", 0.6684, 0.3358, 0.5328], ["Si", 0.8302, 0.6657, 0.5446], ["Si", 0.8347, 0.1729, 0.5443], ["C", 0.1672, 0.6671, 0.5316], ["C", 0.3338, 0.0012, 0.5306], ["C", 0.1676, 0.1664, 0.5314], ["C", 0.3344, 0.5003, 0.5314], ["C", 0.5001, 0.8353, 0.5327], ["C", 0.5, 0.3348, 0.53], ["C", 0.6668, 0.67, 0.5318], ["C", 0.8349, 0.0038, 0.5323], ["C", 0.6659, 0.1667, 0.5302], ["C", 0.8376, 0.5021, 0.5312], ["C", 0.9984, 0.831, 0.5313], ["C", 0.0033, 0.335, 0.5316], ["Si", 0.1671, 0.6663, 0.4942], ["Si", 0.3327, 0.9993, 0.4936], ["Si", 0.1661, 0.1661, 0.4939], ["Si", 0.3334, 0.5007, 0.4941], ["Si", 0.4994, 0.833, 0.4946], ["Si", 0.4985, 0.3333, 0.4922], ["Si", 0.6666, 0.6685, 0.4943], ["Si", 0.834, 0.0006, 0.4944], ["Si", 0.6663, 0.1651, 0.4924], ["Si", 0.8359, 0.5017, 0.4927], ["Si", 0.9993, 0.833, 0.494], ["Si", 0.0016, 0.3338, 0.4941], ["C", 0.1667, 0.5, 0.4811], ["C", 0.3333, 0.8333, 0.4811], ["C", 0.1667, 1.0, 0.4811], ["C", 0.3333, 0.3333, 0.4811], ["C", 0.5, 0.6667, 0.4811], ["C", 0.5, 0.1667, 0.4811], ["C", 0.6667, 0.5, 0.4811], ["C", 0.8333, 0.8333, 0.4811], ["C", 0.6667, 1.0, 0.4811], ["C", 0.8333, 0.3333, 0.4811], ["C", 0.0, 0.6667, 0.4811], ["C", 0.0, 0.1667, 0.4811], ["Si", 0.1667, 0.5, 0.4435], ["Si", 0.3333, 0.8333, 0.4435], ["Si", 0.1667, 1.0, 0.4435], ["Si", 0.3333, 0.3333, 0.4435], ["Si", 0.5, 0.6667, 0.4435], ["Si", 0.5, 0.1667, 0.4435], ["Si", 0.6667, 0.5, 0.4435], ["Si", 0.8333, 0.8333, 0.4435], ["Si", 0.6667, 1.0, 0.4435], ["Si", 0.8333, 0.3333, 0.4435], ["Si", 0.0, 0.6667, 0.4435], ["Si", 0.0, 0.1667, 0.4435], ["C", 0.1667, 0.6667, 0.431], ["C", 0.3333, 0.0, 0.431], ["C", 0.1667, 0.1667, 0.431], ["C", 0.3333, 0.5, 0.431], ["C", 0.5, 0.8333, 0.431], ["C", 0.5, 0.3333, 0.431], ["C", 0.6667, 0.6667, 0.431], ["C", 0.8333, 0.0, 0.431], ["C", 0.6667, 0.1667, 0.431], ["C", 0.8333, 0.5, 0.431], ["C", 0.0, 0.8333, 0.431], ["C", 0.0, 0.3333, 0.431], ["Si", 0.1667, 0.6667, 0.3936], ["Si", 0.3333, 0.0, 0.3936], ["Si", 0.1667, 0.1667, 0.3936], ["Si", 0.3333, 0.5, 0.3936], ["Si", 0.5, 0.8333, 0.3936], ["Si", 0.5, 0.3333, 0.3936], ["Si", 0.6667, 0.6667, 0.3936], ["Si", 0.8333, 0.0, 0.3936], ["Si", 0.6667, 0.1667, 0.3936], ["Si", 0.8333, 0.5, 0.3936], ["Si", 0.0, 0.8333, 0.3936], ["Si", 0.0, 0.3333, 0.3936], ["C", 1.0, 0.5, 0.3812], ["C", 0.1667, 0.8333, 0.3812], ["C", 0.0, 0.0, 0.3812], ["C", 0.1667, 0.3333, 0.3812], ["C", 0.3333, 0.6667, 0.3812], ["C", 0.3333, 0.1667, 0.3812], ["C", 0.5, 0.5, 0.3812], ["C", 0.6667, 0.8333, 0.3812], ["C", 0.5, 1.0, 0.3812], ["C", 0.6667, 0.3333, 0.3812], ["C", 0.8333, 0.6667, 0.3812], ["C", 0.8333, 0.1667, 0.3812], ["Si", 1.0, 0.5, 0.3437], ["Si", 0.1667, 0.8333, 0.3437], ["Si", 0.0, 0.0, 0.3437], ["Si", 0.1667, 0.3333, 0.3437], ["Si", 0.3333, 0.6667, 0.3437], ["Si", 0.3333, 0.1667, 0.3437], ["Si", 0.5, 0.5, 0.3437], ["Si", 0.6667, 0.8333, 0.3437], ["Si", 0.5, 1.0, 0.3437], ["Si", 0.6667, 0.3333, 0.3437], ["Si", 0.8333, 0.6667, 0.3437], ["Si", 0.8333, 0.1667, 0.3437], ["C", 0.1667, 0.6667, 0.3312], ["C", 0.3333, 0.0, 0.3312], ["C", 0.1667, 0.1667, 0.3312], ["C", 0.3333, 0.5, 0.3312], ["C", 0.5, 0.8333, 0.3312], ["C", 0.5, 0.3333, 0.3312], ["C", 0.6667, 0.6667, 0.3312], ["C", 0.8333, 0.0, 0.3312], ["C", 0.6667, 0.1667, 0.3312], ["C", 0.8333, 0.5, 0.3312], ["C", 0.0, 0.8333, 0.3312], ["C", 0.0, 0.3333, 0.3312], ["H", 0.1667, 0.6667, 0.31], ["H", 0.3333, 0.0, 0.31], ["H", 0.1667, 0.1667, 0.31], ["H", 0.3333, 0.5, 0.31], ["H", 0.5, 0.8333, 0.31], ["H", 0.5, 0.3333, 0.31], ["H", 0.6667, 0.6667, 0.31], ["H", 0.8333, 0.0, 0.31], ["H", 0.6667, 0.1667, 0.31], ["H", 0.8333, 0.5, 0.31], ["H", 0.0, 0.8333, 0.31], ["H", 0.0, 0.3333, 0.31], ["Si", 0.9968, 0.4971, 0.9984], ["Si", 0.166, 0.8352, 0.0028], ["Si", 0.0001, 0.0011, 1.0], ["Si", 0.1683, 0.3338, 0.0003], ["Si", 0.3327, 0.6645, 0.9987], ["Si", 0.3322, 0.1647, 0.9988], ["Si", 0.4996, 0.4979, 0.0006], ["Si", 0.6673, 0.8288, 0.9988], ["Si", 0.4954, 0.9974, 0.0001], ["Si", 0.6604, 0.3283, 0.9998], ["Si", 0.8341, 0.6652, 0.0015], ["Si", 0.8306, 0.1666, 0.9984], ["C", 0.1659, 0.6647, 0.0115], ["C", 0.333, 0.0006, 0.0133], ["C", 0.1668, 0.1662, 0.0121], ["C", 0.3339, 0.501, 0.0123], ["C", 0.4997, 0.8308, 0.0111], ["C", 0.4971, 0.3312, 0.0124], ["C", 0.6665, 0.6646, 0.0127], ["C", 0.8316, 0.9994, 0.0112], ["C", 0.6643, 0.1638, 0.012], ["C", 0.8306, 0.4962, 0.012], ["C", 0.9985, 0.8339, 0.0134], ["C", 0.999, 0.3319, 0.0116], ["Si", 0.1667, 0.6656, 0.0496], ["Si", 0.3337, 0.0009, 0.0502], ["Si", 0.1668, 0.1664, 0.0497], ["Si", 0.3335, 0.5006, 0.0499], ["Si", 0.4999, 0.8326, 0.0493], ["Si", 0.4993, 0.3327, 0.0498], ["Si", 0.6665, 0.6663, 0.05], ["Si", 0.8328, 0.0001, 0.0493], ["Si", 0.6664, 0.166, 0.0496], ["Si", 0.8326, 0.4987, 0.0497], ["Si", 0.9995, 0.8338, 0.0504], ["Si", 0.9994, 0.3327, 0.0494], ["C", 0.1667, 0.5, 0.0623], ["C", 0.3333, 0.8333, 0.0623], ["C", 0.1667, 1.0, 0.0623], ["C", 0.3333, 0.3333, 0.0623], ["C", 0.5, 0.6667, 0.0623], ["C", 0.5, 0.1667, 0.0623], ["C", 0.6667, 0.5, 0.0623], ["C", 0.8333, 0.8333, 0.0623], ["C", 0.6667, 1.0, 0.0623], ["C", 0.8333, 0.3333, 0.0623], ["C", 0.0, 0.6667, 0.0623], ["C", 0.0, 0.1667, 0.0623], ["Si", 0.1667, 0.5, 0.0999], ["Si", 0.3333, 0.8333, 0.0999], ["Si", 0.1667, 1.0, 0.0999], ["Si", 0.3333, 0.3333, 0.0999], ["Si", 0.5, 0.6667, 0.0999], ["Si", 0.5, 0.1667, 0.0999], ["Si", 0.6667, 0.5, 0.0999], ["Si", 0.8333, 0.8333, 0.0999], ["Si", 0.6667, 1.0, 0.0999], ["Si", 0.8333, 0.3333, 0.0999], ["Si", 0.0, 0.6667, 0.0999], ["Si", 0.0, 0.1667, 0.0999], ["C", 0.1667, 0.6667, 0.1124], ["C", 0.3333, 0.0, 0.1124], ["C", 0.1667, 0.1667, 0.1124], ["C", 0.3333, 0.5, 0.1124], ["C", 0.5, 0.8333, 0.1124], ["C", 0.5, 0.3333, 0.1124], ["C", 0.6667, 0.6667, 0.1124], ["C", 0.8333, 0.0, 0.1124], ["C", 0.6667, 0.1667, 0.1124], ["C", 0.8333, 0.5, 0.1124], ["C", 0.0, 0.8333, 0.1124], ["C", 0.0, 0.3333, 0.1124], ["Si", 0.1667, 0.6667, 0.1498], ["Si", 0.3333, 0.0, 0.1498], ["Si", 0.1667, 0.1667, 0.1498], ["Si", 0.3333, 0.5, 0.1498], ["Si", 0.5, 0.8333, 0.1498], ["Si", 0.5, 0.3333, 0.1498], ["Si", 0.6667, 0.6667, 0.1498], ["Si", 0.8333, 0.0, 0.1498], ["Si", 0.6667, 0.1667, 0.1498], ["Si", 0.8333, 0.5, 0.1498], ["Si", 0.0, 0.8333, 0.1498], ["Si", 0.0, 0.3333, 0.1498], ["C", 1.0, 0.5, 0.1622], ["C", 0.1667, 0.8333, 0.1622], ["C", 0.0, 0.0, 0.1622], ["C", 0.1667, 0.3333, 0.1622], ["C", 0.3333, 0.6667, 0.1622], ["C", 0.3333, 0.1667, 0.1622], ["C", 0.5, 0.5, 0.1622], ["C", 0.6667, 0.8333, 0.1622], ["C", 0.5, 1.0, 0.1622], ["C", 0.6667, 0.3333, 0.1622], ["C", 0.8333, 0.6667, 0.1622], ["C", 0.8333, 0.1667, 0.1622], ["Si", 1.0, 0.5, 0.1997], ["Si", 0.1667, 0.8333, 0.1997], ["Si", 0.0, 0.0, 0.1997], ["Si", 0.1667, 0.3333, 0.1997], ["Si", 0.3333, 0.6667, 0.1997], ["Si", 0.3333, 0.1667, 0.1997], ["Si", 0.5, 0.5, 0.1997], ["Si", 0.6667, 0.8333, 0.1997], ["Si", 0.5, 1.0, 0.1997], ["Si", 0.6667, 0.3333, 0.1997], ["Si", 0.8333, 0.6667, 0.1997], ["Si", 0.8333, 0.1667, 0.1997], ["C", 0.1667, 0.6667, 0.2122], ["C", 0.3333, 0.0, 0.2122], ["C", 0.1667, 0.1667, 0.2122], ["C", 0.3333, 0.5, 0.2122], ["C", 0.5, 0.8333, 0.2122], ["C", 0.5, 0.3333, 0.2122], ["C", 0.6667, 0.6667, 0.2122], ["C", 0.8333, 0.0, 0.2122], ["C", 0.6667, 0.1667, 0.2122], ["C", 0.8333, 0.5, 0.2122], ["C", 0.0, 0.8333, 0.2122], ["C", 0.0, 0.3333, 0.2122], ["H", 0.1667, 0.6667, 0.2334], ["H", 0.3333, 0.0, 0.2334], ["H", 0.1667, 0.1667, 0.2334], ["H", 0.3333, 0.5, 0.2334], ["H", 0.5, 0.8333, 0.2334], ["H", 0.5, 0.3333, 0.2334], ["H", 0.6667, 0.6667, 0.2334], ["H", 0.8333, 0.0, 0.2334], ["H", 0.6667, 0.1667, 0.2334], ["H", 0.8333, 0.5, 0.2334], ["H", 0.0, 0.8333, 0.2334], ["H", 0.0, 0.3333, 0.2334], ["Sr", 0.0269, 0.91, 0.661], ["Sc", 0.6757, 0.6465, 0.9439], ["O", 0.3963, 0.946, 0.9197], ["O", 0.8435, 0.6746, 0.643], ["Sr", 0.2638, 0.9643, 0.8832], ["Sr", 0.0635, 0.1764, 0.8241], ["O", 0.2039, 0.9242, 0.6287], ["O", 0.1623, 0.8444, 0.9703], ["Sr", 0.651, 0.2729, 0.5915], ["Sr", 0.7083, 0.0631, 0.6802], ["O", 0.9351, 0.4422, 0.9059], ["O", 0.1664, 0.6211, 0.6312], ["Sr", 0.7709, 0.5715, 0.7725], ["O", 0.0265, 0.3225, 0.6296], ["Sc", 0.2503, 0.2828, 0.8822], ["O", 0.708, 0.0118, 0.7298], ["O", 0.335, 0.5986, 0.752], ["Sc", 0.3611, 0.4343, 0.7724], ["Sc", 0.815, 0.3684, 0.942], ["O", 0.0132, 0.7212, 0.8677], ["O", 0.5172, 0.3261, 0.6243], ["O", 0.4561, 0.6015, 0.8012], ["O", 0.0996, 0.7595, 0.9213], ["Sc", 0.3589, 0.3436, 0.604], ["O", 0.5277, 0.4649, 0.7521], ["O", 0.0122, 0.5239, 0.7757], ["Sr", 0.5029, 0.2737, 0.8268], ["O", 0.7188, 0.9519, 0.8492], ["O", 0.6966, 0.3237, 0.7945], ["O", 0.669, 0.8132, 0.9663], ["O", 0.179, 0.169, 0.6221], ["Sr", 0.004, 0.6803, 0.6073], ["O", 0.7236, 0.4971, 0.9251], ["Sc", 0.4767, 0.1565, 0.9404], ["O", 0.4911, 0.9149, 0.655], ["O", 0.5012, 0.5039, 0.9678], ["Sr", 0.636, 0.0966, 0.7679], ["O", 0.2061, 0.3792, 0.9119], ["O", 0.6759, 0.8483, 0.5784], ["O", 0.5018, 0.4816, 0.5754], ["Sr", 0.6929, 0.8157, 0.8026], ["O", 0.5182, 0.5798, 0.6905], ["Sc", 0.895, 0.36, 0.7996], ["O", 0.1105, 0.0808, 0.8697], ["Sr", 0.4135, 0.1117, 0.6547], ["O", 0.4761, 0.9877, 0.9675], ["Sr", 0.7449, 0.2466, 0.8752], ["Sr", 0.9337, 0.0567, 0.7485], ["Sc", 0.0003, 0.8353, 0.9476], ["O", 0.5113, 0.9177, 0.8008], ["O", 0.1842, 0.3441, 0.9679], ["O", 0.3485, 0.1797, 0.5754], ["Sr", 0.018, 0.1866, 0.9388], ["O", 0.8437, 0.6762, 0.9688], ["O", 0.8535, 0.7934, 0.9173], ["Sc", 0.5174, 0.9112, 0.8403], ["O", 0.178, 0.3701, 0.8535], ["O", 0.5144, 0.5788, 0.9168], ["Sr", 0.5832, 0.7175, 0.7315], ["O", 0.8195, 0.6443, 0.5764], ["O", 0.237, 0.1598, 0.6785], ["O", 0.357, 0.6959, 0.8453], ["O", 0.0064, 0.4987, 0.5777], ["O", 0.6723, 0.1921, 0.9207], ["Sc", 0.2712, 0.7985, 0.9451], ["Sc", 0.1671, 0.4842, 0.6037], ["O", 0.9327, 0.4267, 0.8379], ["Sr", 0.9692, 0.4454, 0.6602], ["O", 0.8032, 0.6786, 0.8197], ["O", 0.7087, 0.292, 0.6719], ["O", 0.3383, 0.1609, 0.9666], ["Sr", 0.1043, 0.4493, 0.7356], ["O", 0.0089, 0.992, 0.5765], ["Sc", 0.8728, 0.5793, 0.8423], ["O", 0.3103, 0.3161, 0.8095], ["Sc", 0.9078, 0.6127, 0.9025], ["O", 0.3207, 0.6531, 0.5772], ["Sc", 0.3709, 0.5013, 0.8354], ["O", 0.4878, 0.0718, 0.8536], ["O", 0.9867, 0.4918, 0.9663], ["Sc", 0.1859, 0.0223, 0.5968], ["O", 0.9253, 0.0644, 0.6602], ["Sr", 0.1427, 0.5428, 0.8752], ["O", 0.0044, 0.0006, 0.9671], ["O", 0.1803, 0.2875, 0.7504], ["Sc", 0.1198, 0.241, 0.6567], ["Sc", 0.5615, 0.4377, 0.8967], ["O", 0.1761, 0.3327, 0.5771], ["O", 0.5058, 0.0289, 0.5764], ["Sr", 0.9084, 0.0949, 0.6061], ["Sr", 0.6287, 0.9627, 0.9366], ["O", 0.3605, 0.5048, 0.6242], ["Sr", 0.8689, 0.8656, 0.8702], ["O", 0.4462, 0.4143, 0.8623], ["O", 0.8174, 0.1895, 0.5756], ["Sr", 0.6527, 0.6638, 0.6057], ["O", 0.8266, 0.1708, 0.9655], ["O", 0.6458, 0.3125, 0.9674], ["O", 0.3305, 0.6604, 0.9645], ["O", 0.8002, 0.8071, 0.7612], ["Sr", 0.3396, 0.3526, 0.7104], ["Sr", 0.2903, 0.6939, 0.7916], ["Sr", 0.38, 0.8441, 0.609], ["O", 0.7312, 0.4769, 0.8713], ["O", 0.402, 0.2364, 0.9064], ["O", 0.1779, 0.849, 0.5757], ["Sr", 0.6413, 0.479, 0.6633], ["Sc", 0.339, 0.4895, 0.9435], ["O", 0.8831, 0.1709, 0.7889], ["Sr", 0.3644, 0.64, 0.663], ["O", 0.1458, 0.4048, 0.6864]]}, "definitions": "The barrier for holes is the channel's valence edge less the insulator's, and that for electrons is the insulator's conduction edge less the channel's. By our own rule, the glass's valence edge passes over one filled level for every 20 anions, which in oxides usually puts it 0.2 to 0.7 eV under the highest, and with nitrogen can put it further. Its conduction edge passes over up to as many empty levels that are spread over fewer than ten atoms.", "run_times": ["r²SCAN and HSE06 on the channel's crystal (8 atoms): 8 s on 16 vCPUs (Intel Xeon).", "melt, quench and vibrations of the glass with PET-MAD, 6 runs (99 atoms): 781 to 2,694 s each on 4 vCPUs (AMD EPYC, Intel Xeon).", "r²SCAN relaxation of the glass in the DFT code, 6 runs (99 atoms): 149 to 707 s each on 16 vCPUs (AMD EPYC, Intel Xeon).", "levels of the glass in the DFT code, once with HSE06 and twice with dielectric-dependent PBE0, 6 runs (99 atoms): 249 to 1,090 s each on 16 vCPUs (AMD EPYC, Intel Xeon).", "melt and quench of the insulator on the channel with PET-MAD, 10 runs (279 atoms): 1,026 to 2,203 s each on 16 vCPUs (AMD EPYC).", "r²SCAN relaxation of the stack in the DFT code, 10 runs (375 atoms): 272 to 489 s each on 16 vCPUs (AMD EPYC, Intel Xeon)."]}